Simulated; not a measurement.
{"formula": "Hf2ZrRh", "space_group": "P4/mmm", "property": "electric field gradients and quadrupole couplings", "method": {"name": "r²SCAN", "program": "dft", "known_error": "In our tests on 74 crystals, 83 quadrupole couplings of various elements lay typically 10% from the measured ones, and within 25% four times in five, though small ones can be far off."}, "notes": ["The gradients are for atoms at rest. Vzz is the tensor's principal value of largest size. A coupling is the size of eQVzz/h, for the isotope's tabulated quadrupole moment Q (Stone, IAEA, INDC(NDS)-0833, 2021).", "Spin–orbit coupling is left out, which can move the gradients at and beside Hf. In our tests it moved some heavy elements' by next to nothing, and Bi's in Bi₂Se₃ by over half."], "caution": "Some of these results are doubtful; see the notes after them.", "structure": {"cell": {"a": 3.28, "c": 7.35}, "sites": [["Hf", "2g", 0, 0, 0.2827], ["Zr", "1c", 0.5, 0.5, 0], ["Rh", "1d", 0.5, 0.5, 0.5]], "relaxed_in": "r²SCAN", "starting_structure": "a calculated one from the Alexandria database"}, "values": {"sites": {"Hf": {"Vzz_1e21_V_per_m2": 4.47, "asymmetry": 0.0, "Vzz_axis": "along c", "isotope": "177Hf", "quadrupole_coupling_size_MHz": 364, "highest_NQR_line_MHz": 78.1}, "Zr": {"Vzz_1e21_V_per_m2": 5.12, "asymmetry": 0.0, "isotope": "91Zr", "quadrupole_coupling_size_MHz": 21.8, "highest_NQR_line_MHz": 6.54}, "Rh": {"Vzz_1e21_V_per_m2": -2.63, "asymmetry": 0.0}}}, "ground_state": {"method": "r²SCAN", "program": "dft", "energy_above_hull_meV_per_atom": 30, "magnetic_order": "none"}, "notes_on_the_results": {"notes": ["At Zr and Rh, a coarser mesh of k-points may change the gradient by up to a quarter, or by 0.04 × 10²¹ V/m² where it is small."]}, "run_times": {"this_property": ["r²SCAN single point with electric field gradients (4 atoms, 12,500 k-points): 17 s on 16 vCPUs (AMD EPYC).", "r²SCAN single point with electric field gradients (4 atoms, 5,054 k-points): 32 s on 4 vCPUs (AMD EPYC).", "Together these used 6.7 vCPU-minutes."]}}